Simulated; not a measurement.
{"formula": "La3Ti3O8Se2", "space_group": "P2_1/m", "property": "electric field gradients and quadrupole couplings", "method": {"name": "r²SCAN+U (U = 1.4 eV on Ti)", "program": "dft", "known_error": "In our tests on 74 crystals, none a known magnet or with a U, 83 quadrupole couplings lay typically 10% from the measured ones, but small ones can be far off, and in four salts with nearly degenerate d orbitals Fe's Mössbauer splittings were mostly 1.6 to 3 times too large."}, "notes": ["The gradients are for atoms at rest. Vzz is the tensor's principal value of largest size. A coupling is the size of eQVzz/h, for the isotope's tabulated quadrupole moment Q (Stone, IAEA, INDC(NDS)-0833, 2021). A site's number counts its element's sites in the structure's order.", "The gradients are those of the magnetic state, whose order, uneven filling of the orbitals or slight distortion can give a site a gradient or an asymmetry that the structure's symmetry forbids. Where it makes a site's atoms differ, the largest is given. An NQR line leaves out the hyperfine field of that order, which would split it.", "The remaining notes are on the crystal's structure and ground state.", "r²SCAN+U can choose the wrong magnetic order, or give one to a crystal that really has none.", "A U can give moments to a compound with one d electron that really has none, as it does the metal SrVO₃, and VO₂, whose ions really pair."], "caution": "Some of these results are doubtful; see the notes after them.", "structure": {"cell": {"a": 9.955, "b": 3.976, "c": 13.831, "beta": 110.99}, "sites": [["La", "2e", 0.1142, 0.25, 0.1648], ["La", "2e", 0.1819, 0.25, 0.591], ["La", "2e", 0.3293, 0.25, 0.917], ["Ti", "2e", 0.4526, 0.25, 0.4056], ["Ti", "2e", 0.5488, 0.25, 0.2305], ["Ti", "2e", 0.7818, 0.25, 0.5992], ["O", "2e", 0.2524, 0.25, 0.422], ["O", "2e", 0.3795, 0.25, 0.2512], ["O", "2e", 0.4063, 0.25, 0.7652], ["O", "2e", 0.5276, 0.25, 0.087], ["O", "2e", 0.5705, 0.25, 0.5646], ["O", "2e", 0.64, 0.25, 0.383], ["O", "2e", 0.8565, 0.25, 0.7374], ["O", "2e", 0.9108, 0.25, 0.5311], ["Se", "2e", 0.8211, 0.25, 0.9806], ["Se", "2e", 0.8633, 0.25, 0.2528]], "relaxed_in": "r²SCAN+U (U = 1.4 eV on Ti)", "starting_structure": "a guess, made by putting other elements into another crystal's structure, and relaxing or resizing it with learned potentials"}, "values": {"sites": {"La1": {"Vzz_1e21_V_per_m2": -6.53, "asymmetry": 0.43, "Vzz_axis": "along b", "isotope": "139La", "quadrupole_coupling_size_MHz": 32.5, "highest_NQR_line_MHz": 6.84}, "La2": {"Vzz_1e21_V_per_m2": 7.62, "asymmetry": 0.06, "Vzz_axis": "at 60° to its shortest bond (to O)", "isotope": "139La", "quadrupole_coupling_size_MHz": 37.9, "highest_NQR_line_MHz": 8.13}, "La3": {"Vzz_1e21_V_per_m2": 6.96, "asymmetry": 0.1, "Vzz_axis": "at 57° to its shortest bond (to O)", "isotope": "139La", "quadrupole_coupling_size_MHz": 34.7, "highest_NQR_line_MHz": 7.42}, "Ti1": {"Vzz_1e21_V_per_m2": 6.51, "asymmetry": 0.46, "isotope": "49Ti", "quadrupole_coupling_size_MHz": 38.9, "highest_NQR_line_MHz": 8.14}, "Ti2": {"Vzz_1e21_V_per_m2": -6.53, "asymmetry": 0.49, "isotope": "49Ti", "quadrupole_coupling_size_MHz": 39.0, "highest_NQR_line_MHz": 8.14}, "Ti3": {"Vzz_1e21_V_per_m2": -5.89, "asymmetry": 0.19, "isotope": "49Ti", "quadrupole_coupling_size_MHz": 35.2, "highest_NQR_line_MHz": 7.51}, "O1": {"Vzz_1e21_V_per_m2": -2.36, "asymmetry": 0.63, "isotope": "17O", "quadrupole_coupling_size_MHz": 1.46, "highest_NQR_line_MHz": 0.41}, "O2": {"Vzz_1e21_V_per_m2": -1.46, "asymmetry": 0.4, "isotope": "17O", "quadrupole_coupling_size_MHz": 0.901, "highest_NQR_line_MHz": 0.263}, "O3": {"Vzz_1e21_V_per_m2": 3.86, "asymmetry": 0.19, "isotope": "17O", "quadrupole_coupling_size_MHz": 2.39, "highest_NQR_line_MHz": 0.712}, "O4": {"Vzz_1e21_V_per_m2": 1.14, "asymmetry": 0.56, "isotope": "17O", "quadrupole_coupling_size_MHz": 0.706, "highest_NQR_line_MHz": 0.201}, "O5": {"Vzz_1e21_V_per_m2": -1.16, "asymmetry": 0.36, "isotope": "17O", "quadrupole_coupling_size_MHz": 0.717, "highest_NQR_line_MHz": 0.21}, "O6": {"Vzz_1e21_V_per_m2": 1.44, "asymmetry": 0.55, "isotope": "17O", "quadrupole_coupling_size_MHz": 0.892, "highest_NQR_line_MHz": 0.254}, "O7": {"Vzz_1e21_V_per_m2": -1.8, "asymmetry": 0.93, "isotope": "17O", "quadrupole_coupling_size_MHz": 1.11, "highest_NQR_line_MHz": 0.297}, "O8": {"Vzz_1e21_V_per_m2": 1.06, "asymmetry": 0.84, "isotope": "17O", "quadrupole_coupling_size_MHz": 0.657, "highest_NQR_line_MHz": 0.178}, "Se1": {"Vzz_1e21_V_per_m2": -1.78, "asymmetry": 0.44}, "Se2": {"Vzz_1e21_V_per_m2": 4.26, "asymmetry": 0.58}}}, "ground_state": {"method": "r²SCAN+U", "program": "dft", "energy_above_hull_meV_per_atom": 0, "magnetic_order": "antiferromagnetic"}, "notes_on_the_results": {"notes": ["Where the asymmetry is near 1, Vzz's sign and axis say little.", "The remaining notes are on the crystal's structure and ground state.", "The electrons with a U may settle in several states, and this is the lowest that a search found in this cell."]}, "run_times": {"this_property": ["r²SCAN+U single point with electric field gradients (64 atoms, 48 k-points, spin-polarised): 15 min on 16 vCPUs (Intel Xeon)."]}}